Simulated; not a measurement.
{"formula": "Cd3SiO5", "space_group": "P4/nmm", "property": "point defect", "of": {"defect": "N on O's site", "site": ["O", "8i", 0.25, 0.5607, 0.3008]}, "method": {"name": "HSE06 supercell at one k-point, with the atoms held where r²SCAN left them after a search in PBEsol, and corrected for its size", "program": "VASP 6.6.1, with our DFT code for the band gap and the permittivities, and pydefect 0.10.1 for the correction"}, "notes": ["Charges from +1 to −1 were calculated, in a supercell of 72 atoms whose images lie 10.0 Å apart. There, at one mean-value k-point, away from Γ, VASP relaxed eleven defect structures with PBEsol, and then, with r²SCAN, the best at each charge that the defect held. A relaxation stops, often at its first step in the second functional, once it is predicted to gain under 4 meV more in the first or 8 meV in the second, and that gain is counted. One that runs out of steps may have up to 50 meV left. The size correction (after Kumagai and Oba) uses a static permittivity of 9.4 to 19.2 by axis. Of two sites it is on the one that is lowest at a charge of −1, by 0.12 eV in PBEsol. Its other charges were started only there, and on another site its levels may differ.", "Each charge's spin was chosen at a k-point that splits degenerate levels, and in PBEsol unless another came close there, so a higher one may be the true one. Only the nearest neighbours are listed, so longer bonds may be left out.", "The remaining notes are on the crystal's structure and ground state.", "The gap of an oxide of Zn, Cd, In or tetravalent Sn in r²SCAN is often half the real one."], "caution": "Some of these results are doubtful; see the notes after them.", "values": {"host_band_gap_eV": 2.52, "stable_charges": [1, 0, -1], "transition_levels": [{"charges": "+1/0", "above_valence_band_eV": 0.48, "below_conduction_band_eV": 2.03}, {"charges": "0/-1", "above_valence_band_eV": 1.44, "below_conduction_band_eV": 1.07}]}, "structure": {"origin_choice": 2, "cell": {"a": 6.827, "c": 4.997}, "sites": [["Cd", "2c", 0.25, 0.25, 0.4647], ["Cd", "4d", 0, 0, 0], ["Si", "2b", 0.75, 0.25, 0.5], ["O", "2c", 0.25, 0.25, 0.8938], ["O", "8i", 0.25, 0.5607, 0.3008]], "relaxed_in": "r²SCAN", "starting_structure": "a calculated one from the Materials Project"}, "ground_state": {"method": "r²SCAN", "program": "our DFT code", "energy_above_hull_meV_per_atom": 1, "magnetic_order": "none"}, "notes_on_the_results": {"notes": ["VASP then ran HSE06 on three of the defect's structures and on the perfect cell, with the atoms held. Those are the states that were stable in r²SCAN or might become so, and the hybrid hasn't tested any other charge. The valence-band top is the perfect cell's highest level, moved by r²SCAN's step from its k-point to the true top, and the gap of 2.5 eV is HSE06's by our DFT code.", "As the Fermi level rises through the gap, the defect's charge goes from +1 to 0, then −1. (+1/0) lies 0.48 eV above the valence-band top and 2.03 eV below the conduction-band bottom. (0/−1) lies 1.44 eV above the valence-band top and 1.07 eV below the conduction-band bottom.", "Counting from the valence-band top, the study from r²SCAN's energies, in the same gap, has (+1/0) at 0.81 eV; (0/−1) at 1.57 eV.", "At a charge of −1, it has 1 Si at 1.67 Å and 3 Cd at 2.19 Å, where O had 1 Si at 1.63 Å and 3 Cd at 2.27 to 2.31 Å. At a charge of 0, with one unpaired electron and 65% of the atoms' spin on one N, it has 1 Si at 1.71 Å and 3 Cd at 2.26 to 2.30 Å, where O had 1 Si at 1.63 Å and 3 Cd at 2.27 to 2.31 Å. At a charge of +1, with two unpaired electrons and 55% of the atoms' spin on one N, it has 1 Si at 1.74 Å and 3 Cd at 2.29 to 2.33 Å, where O had 1 Si at 1.63 Å and 3 Cd at 2.27 to 2.31 Å.", "At a charge of +1, HSE06 leaves a force of 1.2 eV/Å, net of any in the perfect cell, on an atom, so that state might gain up to some tenths of an eV by relaxing.", "HSE06 often makes so wide a gap too narrow, by a few tenths of an eV or, in the widest, by over 2 eV, so levels may lie further from one edge or both than is given, and one just inside the true gap may be missed."], "on_the_method": {"known_error": "Only two deep acceptors' levels were checked, which were 0.06 and 0.13 eV deeper than measured."}}, "run_times": {"this_property": ["Our DFT code, r²SCAN single point (18 atoms, 48 k-points): 8 s on 4 vCPUs (Intel Xeon 6975P-C).", "Our DFT code, HSE06 single point with band energies (18 atoms, 54 k-points, bands at 1 k-point): 34 s on 16 vCPUs (AMD EPYC).", "Our DFT code, r²SCAN single point with band energies (18 atoms, 108 k-points, bands at 4 k-points): 18 s on 4 vCPUs (AMD EPYC).", "Our DFT code, r²SCAN DFPT Γ-point phonons, permittivity and Born charges with their ground state (18 atoms, 72 k-points, further k-points of its own for the field's response): 83 s on 16 vCPUs (AMD EPYC).", "pydefect, finite-size charge corrections, 13 runs: 2 to 4 s each on 4 vCPUs, summing to 34 s.", "Its runs, timed or not, include those on the perfect crystal, and the semilocal search for the defect's structures."]}}